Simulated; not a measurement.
{"formula": "Sc2Pd3In", "space_group": "P-3m1", "property": "orbital make-up of the electronic states", "method": {"name": "r²SCAN, with Löwdin's projections of the states", "program": "our DFT code", "known_error": "In our tests on 61 crystals, our DFT code and VASP agreed within 0.05 eV on a centre and 1 point on a share nine times in ten, but another choice of orbitals often changes a share by 10 to 60% of itself, and typically moves a centre by 0.1 eV, or by 0.3 for an early metal's d and 0.7 for a metal's p."}, "notes": ["Our DFT code projects the states on free atoms' orbitals, made orthogonal by Löwdin's method, and our own script averages over energy, so counts and shares are approximate.", "A shell's centre is the mean energy of the middle 80% of its filled states, over all its element's atoms, and its marks are the means around their 10% and 90% points. Its count includes its share of the bonds, so a formally empty shell has one too.", "Energies are from the Fermi level, and states are counted down to −12 eV, or −17 for Sc 3d, In 5s and In 5p. A shell may have gaps between its marks, so its centre is a mean and needn't be a level. Weight in a distant band can pull a mark far out, and the centre too.", "Densities of states are of both spins, and are converged to about 5%, except beside narrow peaks and in dips. Those at the Fermi level are averaged over about 0.1 eV, so beside a steep edge they take in its tail.", "The rest of the states lies in shells that aren't named, such as most elements' outer s, or in no orbital, as between the atoms. Most metals' empty p shells aren't projected on, so their neighbours' counts and shares take in part of that weight.", "The d shell of Sc is wide enough to take in part of the neighbours' states, so its weight in the filled states and at the Fermi level can be too high.", "These states are calculated without spin–orbit coupling, which would split In 5p."], "structure": {"cell": {"a": 4.634, "c": 11.346}, "sites": [["Sc", "1a", 0, 0, 0], ["Sc", "1b", 0, 0, 0.5], ["Sc", "2d", "1/3", "2/3", 0.1738], ["Pd", "2c", 0, 0, 0.246], ["Pd", "2d", "1/3", "2/3", 0.4222], ["Pd", "2d", "1/3", "2/3", 0.9231], ["In", "2d", "1/3", "2/3", 0.6688]], "relaxed_in": "r²SCAN", "starting_structure": "a calculated one from the Alexandria database"}, "values": {"filled_shells": {"Sc 3d": {"electrons_per_atom": 1.7, "centre_eV": -2.51, "lower_mark_eV": -4.8, "upper_mark_eV": -0.3}, "Pd 4d": {"electrons_per_atom": 9.3, "centre_eV": -3.5, "lower_mark_eV": -4.5, "upper_mark_eV": -2.3}, "In 5s": {"electrons_per_atom": 1.2, "centre_eV": -6.24, "lower_mark_eV": -7.8, "upper_mark_eV": -1.7}, "In 5p": {"electrons_per_atom": 2.5, "centre_eV": -2.94, "lower_mark_eV": -5.2, "upper_mark_eV": -0.4}}, "states_at_the_fermi_level_per_eV_per_atom": 0.55, "mean_states_per_eV_per_atom_in_ranges_from_the_fermi_level": {"−1.5 to 0 eV": 0.46, "−0.3 to 0 eV": 0.49, "0 to 0.3 eV": 0.57, "0 to 1.5 eV": 0.65}, "shares_at_the_fermi_level_percent": {"Sc 3d": 41, "Pd 4d": 21, "In 5p": 18, "In 5s": 2, "the rest": 18}, "states_at_the_fermi_level_per_eV_per_atom_of_its_element": {"Sc 3d": 0.68, "Pd 4d": 0.23, "In 5s": 0.05, "In 5p": 0.59}}, "ground_state": {"method": "r²SCAN", "program": "our DFT code", "energy_above_hull_meV_per_atom": 3, "magnetic_order": "none"}, "notes_on_the_results": {"notes": ["Within 1.5 eV of the Fermi level the density of states, per eV and atom and averaged over about 0.1 eV, is highest (0.97) at +1.20 eV. It stays above half of that from +0.68 to +1.38 eV. Within 1.5 eV of the Fermi level it is lowest (0.21) at −1.35 eV."]}, "run_times": {"this_property": ["Our DFT code, r²SCAN single point with density of states (12 atoms, 243 k-points, 1,536-point k-mesh for the density of states): 26 s on 16 vCPUs (AMD EPYC)."]}}